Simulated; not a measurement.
{"property": "adsorption energy beyond DFT", "adsorbate": "BCl3", "adsorbate_name": "boron trichloride", "adsorbate_formula": "BCl3", "surface": "bare W(110)", "series": ["Adsorption of chlorinating gases on bare W(110), changing the gas", "Adsorption of compounds of B on bare W(110), changing the ligands", "Adsorption of the compounds MCl3 on bare W(110), changing the central atom M", "Adsorption of BCl3 on the close-packed faces of bare metals, changing the metal", "Adsorption of BCl3 on the metals, nitrides and oxides that meet in selective deposition, changing the surface"], "definition": "The energy of the slab with one adsorbate, less those of the relaxed clean slab and the free adsorbate, so that a negative one means binding. It has no zero-point, thermal or spin–orbit term.", "slab": "The slab was cut from the bulk crystal, with 4 atomic layers. The lowest 2 are held at the bulk's places. Its cell has 64 W, and one adsorbate on one side, which is 0.88 per nm².", "structures": "A value beyond DFT is from single points on r²SCAN+rVV10's lattice and structures, and not at its own minimum. The structure with the adsorbate is the lowest found in which it stays whole, from poses that learned potentials proposed. 3 of its Cl are each bonded to 1 W of the surface; its B is bonded to 3 W of the surface.", "methods": {"RPA": "Exact exchange and the RPA's correlation on PBEsol's orbitals, with PAW, cutoffs of 570 eV for the orbitals and 200 eV for the response, and the DFT code's own corrections for that cutoff and for the mesh. It takes the whole slab, without spin, in a cell 22 Å high, with a shifted 2×2 mesh, and the free adsorbate in a box. The slab has Fermi–Dirac smearing of 0.1 eV.", "the functionals": "Plane-wave PAW DFT, with a dipole correction and Gaussian smearing of 0.2 eV, extrapolated to none. r²SCAN+rVV10 relaxed the slabs at a cutoff of 570 eV with a Γ-centred 3×3 mesh. rev-vdW-DF2 and vdW-DF2 each relaxed the lowest structure and its references again, with no search of its own (so a looser form may be lower in it) and with the slab scaled to its own lattice, at 510 eV (570 for vdW-DF2). The free adsorbate is in a box, at Γ with 0.01 eV of smearing. The DFT code's cutoffs are the middle of a smooth edge, and its single points have its search for lower electronic states. The slab's runs have no spin."}, "known_errors": {"beyond DFT": "This sort of face and adsorbate is unchecked against measurements. Against 16 measured energies of NH₃ and small organic molecules on Cu, Ag, Au and Pt, RPA erred by 0.12 eV (18%) on average, and missed our marks for changes between like cases; r²SCAN+rVV10 erred by 0.22 eV (31%) in the same cases. In tests of convergence alone, a finer mesh or a higher response cutoff moved the RPA by 0.01 eV (1%) on average.", "the functionals": "Against 16 measured energies of NH₃ and small organic molecules on Cu, Ag, Au and Pt, r²SCAN+rVV10 failed our check. It missed them by 0.22 eV on average (31% of their mean), always binding too strongly, and changes between like cases by 0.22 eV (42%). The other methods' errors in the energies were 11% in rev-vdW-DF2, 34% in vdW-DF2 and 55% in RPBE (4 cases). None of those adsorbates had B or Cl. Against the RPA on its own structures, on Cu, Ru, Mo and TiN, r²SCAN+rVV10 bound molecules more strongly by 0.42 eV on average (44%, in 38 cases), and atoms and radicals by 0.45 eV (12%, in 17). rev-vdW-DF2 did so by 21% and 13%. In 70 random cases, two searches that were at least as thorough as this one differed by over 0.05 eV in five (by up to 1.2 eV, or about 50%), and in a sixth only one of them found a minimum with the molecule whole. So a lower structure is missed in a few per cent or more. In 25 cases, 1.3 to 2 times the area moved the energy by 0.02 eV on average (1%), and 0.19 at most. On ten metallic faces two more held layers moved CO's and O's energies by 0.06 eV on average (2%), and by 0.13 at most."}, "notes": ["In r²SCAN+rVV10 the search also met a lower product of a reaction, so the whole adsorbate is at best metastable."], "doubts": ["Some of these results are doubtful; see the notes after them."], "adsorption_energy_eV": {"RPA": -1.86, "r²SCAN+rVV10": -2.35, "rev-vdW-DF2": -2.1, "vdW-DF2": -1.08}, "agreement": "All the methods agree on the sign.", "structure": {"about": "In Å, from the slab's nearest atom, with z along the outward normal.", "cell_ang": [[10.951, 0.0, 0.0], [-3.65, 10.325, 0.0], [0.0, 0.0, 28.0]], "adsorbate": ["B -1.16 0.82 1.90", "Cl -2.77 0.10 2.57", "Cl -1.01 2.58 2.57", "Cl 0.28 -0.20 2.57"], "nearest_atoms_of_the_slab": ["W 0.00 0.00 0.00", "W -0.90 2.61 0.03", "W -2.76 -0.03 0.03", "W 2.76 0.00 -0.08", "W 0.92 -2.60 -0.08", "W -3.68 2.60 -0.09", "W -1.82 5.18 -0.08", "W -5.49 -0.01 -0.08", "W -1.82 -2.62 -0.09", "W 1.86 2.59 -0.09"]}, "notes_on_the_results": {"doubts": ["The RPA's value includes a correction of +0.24 eV for its mesh, which may be too coarse."]}, "run_times": ["the RPA on PBEsol's orbitals, in the DFT code, 2 runs (64 to 68 atoms): 197 to 203 s each on one H200.", "the RPA on PBEsol's orbitals, in the DFT code (4 atoms): 23 s on one H100."]}